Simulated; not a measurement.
{"formula": "Fr2NaHgF6", "space_group": "Fm-3m", "property": "optical response and colour of a metal", "method": {"name": "r²SCAN", "program": "dft", "known_error": "In our tests on 21 metals, its reflectance near 633 nm missed the measured one by 4 percentage points in the median, but by 19 to 28 in copper, TiN and AuAl₂, and in an earlier test by 38 in VN."}, "notes": ["The spectrum is that of independent particles, without local fields or spin–orbit coupling. The free electrons' damping isn't calculated, but taken as 0.1 eV. The transitions between bands are smeared by 0.1 eV, and their lifetimes, which would smooth peaks and dips, are left out.", "A reflectance is a flat surface's at normal incidence, and the colour is that of its mirror reflection in daylight. They and ε are means over polarisations. The film is free-standing and has that mean ε, and the sunlight is AM1.5G. The sphere is far smaller than the wavelength, and a value for a range is a mean over photon energy. The dip is the lowest clear local minimum from 390 to 750 nm, and its place is only rough.", "These are the figures of the magnetic order that is given, and can change much with that order. The plasma energy and colour can be far off if the moments are false.", "The lowest plasmon is taken as the first energy at which ε₁ rises through zero with an ε₂ under 2, or under 5 if that zero is sharp. The strongest peak of energy loss can lie far higher.", "The remaining notes are on the crystal's structure and ground state.", "Nearly all the compounds of Fr from which the hull is built are copies of like elements' compounds, so a missing competing phase is likelier than usual.", "Without a U, r²SCAN can turn an insulating oxide or halide with moments into a metal.", "r²SCAN can give a metal moments that are too large, or that the real one lacks, and can choose the wrong order."], "caution": "The crystal's structure or ground state is in some doubt; see the notes after the results.", "structure": {"cell": {"a": 9.083}, "sites": [["Fr", "8c", 0.25, 0.25, 0.25], ["Na", "4a", 0, 0, 0], ["Hg", "4b", 0.5, 0.5, 0.5], ["F", "24e", 0.2578, 0, 0]], "relaxed_in": "r²SCAN", "starting_structure": "a guess, made by putting other elements into another crystal's structure, with its cell estimated from like compounds, by learned potentials and a fit to DFT's volumes"}, "values": {"unscreened_plasma_energy_of_free_electrons_eV": 0.67, "lowest_plasmon_eV": 0.57, "interband_onset_eV": null, "width_of_clear_window_above_plasmon_eV": 1.21, "reflectance_percent": {"450 nm": 18, "550 nm": 12, "633 nm": 8, "650 nm": 9}, "permittivity_at_633_nm": {"ε1": 2.8, "ε2": 0.93}, "dip_in_reflectance": {"wavelength_nm": 390, "reflectance_percent": 0}, "interband_ε2": {"0.5 eV": 0.08, "0.75 eV": 0.0, "1 eV": 0.0, "1.25 eV": 0.28, "1.5 eV": 0.73, "2 eV": 0.7, "3 eV": 0.75, "5 eV": 0.01}, "colour_CIELAB": {"L*": 43, "a*": -14, "b*": -17, "C*": 22}, "sunlight_absorbed_by_an_opaque_piece_percent": 89, "daylight_through_a_10_nm_film_percent": 88, "absorption_of_a_small_sphere_in_water_um2_per_um3": {"400 to 700 nm": 14, "700 to 1350 nm": 1.5}, "mean_interband_ε2_from_800_to_2500_nm": 0.23}, "ground_state": {"method": "r²SCAN", "program": "dft", "energy_above_hull_meV_per_atom": 0, "magnetic_order": "ferromagnetic"}, "notes_on_the_results": {"notes": ["With the transitions between bands, the lowest plasmon lies at 0.57 eV, where the mean ε₁ rises through zero and ε₂, with the free electrons' part, is 0.24.", "Up to 8 eV, the mean ε₂ of the transitions between bands has local peaks of 1.3 at 1.8 eV, 5.9 at 2.6 eV and 1.1 at 6.5 eV. It is already over 1 at 0.3 eV, the lowest energy that is looked at, so no onset is given. But it falls under 1 higher up. Counting only energies below 5 eV, it stays there longest from 2.98 eV, and that stretch ends at 6.43 eV. It stays under 1 from the plasmon up to 1.78 eV, which is a clear window of 1.21 eV.", "Between 0.5 and 5 eV, a small sphere of it in water absorbs with its most prominent peak at 2.68 eV, where its cross-section for each volume is 37 μm² per μm³ and ε is 0.32 + 3.5i. The sphere's plasmon needs ε₁ near −3.5 and a small ε₂.", "The remaining notes are on the crystal's structure and ground state.", "The Hg ions lie on a symmetry axis and, by a rough count from the net moment, may have their d level partly filled. Uniform strains that split it led to no clearly lower state, but no run started from a Jahn–Teller distortion that alternates from ion to ion. So r²SCAN could have missed a gap that needs such a distortion, or an order of the orbitals or charges."]}, "run_times": {"this_property": ["r²SCAN single point with independent-particle optics (10 atoms, 8×8×8 k-mesh, 55 empty bands, k·p interpolation between the k-points, spin-polarised): 8.2 min on 4 vCPUs (AMD EPYC)."]}}